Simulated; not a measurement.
{"formula": "Zr5Ru4Au", "space_group": "P4/mmm", "property": "Mössbauer parameters", "of": {"nucleus": "197Au"}, "method": {"name": "r²SCAN", "program": "dft", "known_error": "Those of linear gold(I) were 11 to 38% too small, and those of square-planar gold(III) up to 1.9 mm/s off, most of all where the measured one is near zero."}, "notes": ["Spin–orbit coupling is left out, which can move the gradients at and beside Au. In our tests it moved some heavy elements' by next to nothing, and Bi's in Bi₂Se₃ by over half.", "The line was fitted to shifts from −1.47 to +2.45 mm/s, so one outside that range may be further off."], "structure": {"cell": {"a": 3.243, "c": 16.983}, "sites": [["Zr", "1a", 0, 0, 0], ["Zr", "2g", 0, 0, 0.1933], ["Zr", "2g", 0, 0, 0.3871], ["Ru", "2h", 0.5, 0.5, 0.0962], ["Ru", "2h", 0.5, 0.5, 0.2899], ["Au", "1d", 0.5, 0.5, 0.5]], "relaxed_in": "r²SCAN", "starting_structure": "a calculated one from the Alexandria database"}, "values": {"sites": {"Au": {"isomer_shift_mm_per_s": null, "quadrupole_splitting_mm_per_s": 0.24, "Vzz_1e21_V_per_m2": 2.24, "asymmetry": 0, "Vzz_axis": "along c"}}}, "ground_state": {"method": "r²SCAN", "program": "dft", "energy_above_hull_meV_per_atom": 30, "magnetic_order": "none"}, "notes_on_the_results": {"notes": ["The parameters are for atoms at rest. Velocities are for the γ ray of 77.3 keV. The splitting has the sign of eQVzz, for the ground level's tabulated quadrupole moment Q of +547 mb (Stone, IAEA, INDC(NDS)-0833, 2021).", "At Au the isomer shift comes out as +5.29 mm/s.", "At Au, a coarser mesh of k-points changes the quadrupole splitting by 0.01 mm/s.", "By Löwdin's projections in the DFT code, Au's d orbitals hold 9.57 electrons, and dxy + dx²−y² − (dxz + dyz)/2 − dz² is +0.01, with z along the axis of Vzz. These counts move charge from anions to cations, so they compare only between sites with like neighbours, and to about 0.03 electron. A positive imbalance makes Vzz more positive, but uneven p orbitals, which aren't counted, often outweigh it.", "The isomer shift is against a source in Pt, from the density at the nucleus by a straight line that is fitted to the measured shifts of 12 sites. It misses those by nearly a fifth of their range, so the shift isn't given as a value."]}, "run_times": {"this_property": ["r²SCAN single point with electric field gradients (10 atoms, 2,352 k-points): 63 s on 4 vCPUs (Intel Xeon).", "r²SCAN single point with electric field gradients on a coarser k-mesh as a check (10 atoms, 1,024 k-points): 79 s on 4 vCPUs (Intel Xeon).", "r²SCAN single point (10 atoms, 484 k-points): 22 s on 4 vCPUs (AMD EPYC).", "Together these used 11 vCPU-minutes."]}}